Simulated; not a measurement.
{"formula": "PrIn2Cl5", "space_group": "Pnma", "property": "effective masses", "method": {"name": "r²SCAN+rVV10 without spin–orbit coupling or phonons, as the bare bands' conductivity masses, averaged over each edge's carriers at 300 K", "program": "Our DFT code and BoltzTraP2 26.3.1", "known_error": "We have no test with 4f electrons in the core, and in our tests against HSE06 with spin–orbit coupling, r²SCAN's mean masses were 8% off for the electrons of 12 semiconductors and 13% off for the holes of nine, which were mostly too light."}, "notes": ["A carrier's mass is the harmonic mean over directions.", "The distance to the next band is the least at one k-point, among the states within 0.1 eV of the edge.", "Spin–orbit coupling on its heavy atoms can change the masses markedly.", "Real 4f levels, which are left out, can lie within the gap, and then take the place of a band edge.", "Coordinates of k are in the reciprocal axes of the conventional cell.", "The remaining notes are on the crystal's structure and ground state.", "Pr is calculated as trivalent, with its 4f electrons held in the core, so their moment and levels are left out. Its PAW file is pslibrary's, regenerated with an added f projector that was set by agreement with VASP.", "The gap in r²SCAN+rVV10 is usually too narrow, but the 4f levels that are left out, above all Pr's and Tb's, can really lie inside a wide gap, and make the real one narrower still."], "structure": {"cell": {"a": 12.559, "b": 8.832, "c": 7.991}, "sites": [["Pr", "4c", 0.0067, 0.25, 0.0785], ["In", "8d", 0.1703, 0.0091, 0.5572], ["Cl", "4c", 0.0038, 0.25, 0.4306], ["Cl", "4c", 0.1913, 0.25, 0.8875], ["Cl", "4c", 0.2884, 0.25, 0.3415], ["Cl", "8d", 0.0738, 0.5457, 0.1719]], "relaxed_in": "r²SCAN+rVV10", "starting_structure": "a calculated one from the Materials Project"}, "values": {"electron_mass_mₑ": 0.9, "electron_masses_by_direction_mₑ": {"along b": 0.7, "along a": 0.8, "along c": 1.5}, "electron_density_of_states_mass_mₑ": 1.3, "effective_density_of_conduction_states_at_300_K_per_cm3": 3.9e+19, "conduction_bottom_at": "near k = (0, 0, 0.33)", "distance_to_the_next_conduction_band_eV": 0.0, "hole_mass_mₑ": 0.59, "hole_masses_by_direction_mₑ": {"along b": 0.35, "along a": 0.89, "along c": 0.94}, "hole_density_of_states_mass_mₑ": 0.64, "effective_density_of_valence_states_at_300_K_per_cm3": 1.3e+19, "valence_top_at": "Γ", "distance_to_the_next_valence_band_eV": 0.21}, "ground_state": {"method": "r²SCAN+rVV10", "program": "our DFT code", "energy_above_hull_meV_per_atom": 12, "magnetic_order_without_4f_moments": "none"}, "run_times": {"this_property": ["Our DFT code, r²SCAN+rVV10 single point with band energies, 6 runs (32 atoms, 18 k-points): from 17 s (bands at 20 k-points) to 1.7 min (bands at 320 k-points) on 16 vCPUs (AMD EPYC), summing to 6.9 min.", "BoltzTraP2, band interpolation and Boltzmann transport (32 atoms, 12 bands, 501 irreducible k-points): 12 s on 4 vCPUs (AMD EPYC).", "Together these used 1.9 vCPU-hours."]}}